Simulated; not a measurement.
{"series": "A free film of a compound in the phase tetragonal (P4₂/nmc) with (112) faces, 8 layers of cations thick, at +1.5% biaxial strain, bare", "what_changes": "the compound", "about": "These values are gathered from the members' own records, and the series may have further members that aren't given here. A pair of members is compared in the methods that have both. The methods disagree on it if two put it in opposite orders, each by more than any stated margin, and it's otherwise too close to tell if one is within that margin. Signs are counted likewise. A percentage is null where the mean size is within the margin. Agreement between methods doesn't show that they're right.", "quantities": [{"quantity": "the mean surface energy of its two faces, in J/m²", "methods_and_checks": ["Single points, in VASP unless another code is named, on r²SCAN+rVV10 structures that the learned potential PET-MAD searched, at 0 K with static nuclei. One-shot HSE06 is HSE06's energy and levels on r²SCAN+rVV10's orbitals, without self-consistency. r²SCAN+rVV10's bare surface energies, as means over Wulff shapes, against 17 measured on oxides, nearly all by calorimetry on powders: 28% off on average (our mark is 25%), and 7 are too large in size; the changes between them are 79% off (mark 50%), and 37 of 49 go the right way. This missed our marks. The measurements disagree too: monoclinic ZrO2 has 3.45 J/m² by its heat of solution (Radha et al., 2009), and 1.93 by that of adsorbing water (Drazin and Castro, 2015). r²SCAN+rVV10's shifts of the outer atoms, against 18 from diffraction on TiO2, Al2O3, MgO and ZnO: 64% off on average (our mark is 40%), and 12 are too large in size; 16 of 18 have the right sign. This missed our marks. A search with twice the effort, from another seed, found a lower form, by over 0.02 J/m², in 0 of 40 bare films that keep their phase. The largest gain was 0.00 J/m², or 0% of their mean surface energy. The records give the forms so found, but a film with no such start may have missed as much."], "members": [{"member": "HfO2", "note": "A film that we count as having left this phase is 0.35 J/m² lower in r²SCAN+rVV10. Any faces with which it leaves its phase are passed over, so its faces needn't be those that it has at other thicknesses.", "r²SCAN+rVV10": 2.063, "r²SCAN": 1.808, "PBEsol": 1.679, "LDA": 1.876, "one-shot HSE06": 1.643, "HSE06": 1.638}, {"member": "ZrO2", "note": "A film that we count as having left this phase is 0.21 J/m² lower in r²SCAN+rVV10. Any faces with which it leaves its phase are passed over, so its faces needn't be those that it has at other thicknesses.", "r²SCAN+rVV10": 1.933, "r²SCAN": 1.687, "PBEsol": 1.572, "LDA": 1.82, "one-shot HSE06": 1.543, "HSE06": 1.544}, {"member": "Hf0.5Zr0.5O2", "note": "A film that we count as having left this phase is 0.29 J/m² lower in r²SCAN+rVV10. Any faces with which it leaves its phase are passed over, so its faces needn't be those that it has at other thicknesses.", "r²SCAN+rVV10": 1.99, "r²SCAN": 1.732, "PBEsol": 1.623, "LDA": 1.864, "one-shot HSE06": 1.578, "HSE06": 1.576}], "agreement": {"margin": 0.02, "all methods": {"on_each_member's_sign": {"agree": 3, "disagree": 0}, "on_each_pair's_order": {"agree": 2, "disagree": 0, "too_close_to_tell": 1}}, "r²SCAN against r²SCAN+rVV10": {"on_each_member's_sign": {"agree": 3, "disagree": 0}, "on_each_pair's_order": {"agree": 3, "disagree": 0}, "mean_difference": -0.253, "mean_absolute_difference_as_percent_of_the_mean_size": 12.7, "mean_absolute_difference_in_changes_between_members_as_percent_of_their_mean_size": 9.2}, "PBEsol against r²SCAN+rVV10": {"on_each_member's_sign": {"agree": 3, "disagree": 0}, "on_each_pair's_order": {"agree": 3, "disagree": 0}, "mean_difference": -0.371, "mean_absolute_difference_as_percent_of_the_mean_size": 18.6, "mean_absolute_difference_in_changes_between_members_as_percent_of_their_mean_size": 17.7}, "LDA against r²SCAN+rVV10": {"on_each_member's_sign": {"agree": 3, "disagree": 0}, "on_each_pair's_order": {"agree": 2, "disagree": 0, "too_close_to_tell": 1}, "mean_difference": -0.142, "mean_absolute_difference_as_percent_of_the_mean_size": 7.1, "mean_absolute_difference_in_changes_between_members_as_percent_of_their_mean_size": 56.9}, "one-shot HSE06 against r²SCAN+rVV10": {"on_each_member's_sign": {"agree": 3, "disagree": 0}, "on_each_pair's_order": {"agree": 3, "disagree": 0}, "mean_difference": -0.407, "mean_absolute_difference_as_percent_of_the_mean_size": 20.4, "mean_absolute_difference_in_changes_between_members_as_percent_of_their_mean_size": 23.1}, "HSE06 against r²SCAN+rVV10": {"on_each_member's_sign": {"agree": 3, "disagree": 0}, "on_each_pair's_order": {"agree": 3, "disagree": 0}, "mean_difference": -0.409, "mean_absolute_difference_as_percent_of_the_mean_size": 20.5, "mean_absolute_difference_in_changes_between_members_as_percent_of_their_mean_size": 27.7}}}, {"quantity": "the film's energy over the compound's usual crystal, in meV per cation", "methods_and_checks": ["Single points, in VASP unless another code is named, on r²SCAN+rVV10 structures that the learned potential PET-MAD searched, at 0 K with static nuclei. One-shot HSE06 is HSE06's energy and levels on r²SCAN+rVV10's orbitals, without self-consistency. r²SCAN+rVV10's bare surface energies, as means over Wulff shapes, against 17 measured on oxides, nearly all by calorimetry on powders: 28% off on average (our mark is 25%), and 7 are too large in size; the changes between them are 79% off (mark 50%), and 37 of 49 go the right way. This missed our marks. The measurements disagree too: monoclinic ZrO2 has 3.45 J/m² by its heat of solution (Radha et al., 2009), and 1.93 by that of adsorbing water (Drazin and Castro, 2015). r²SCAN+rVV10's shifts of the outer atoms, against 18 from diffraction on TiO2, Al2O3, MgO and ZnO: 64% off on average (our mark is 40%), and 12 are too large in size; 16 of 18 have the right sign. This missed our marks. A search with twice the effort, from another seed, found a lower form, by over 0.02 J/m², in 0 of 40 bare films that keep their phase. The largest gain was 0.00 J/m², or 0% of their mean surface energy. The records give the forms so found, but a film with no such start may have missed as much."], "members": [{"member": "HfO2", "note": "A film that we count as having left this phase is 0.35 J/m² lower in r²SCAN+rVV10. Any faces with which it leaves its phase are passed over, so its faces needn't be those that it has at other thicknesses.", "r²SCAN+rVV10": 744.5, "r²SCAN": 684.9, "PBEsol": 638.2, "LDA": 690.6, "one-shot HSE06": 647.4, "HSE06": 645.5}, {"member": "ZrO2", "note": "A film that we count as having left this phase is 0.21 J/m² lower in r²SCAN+rVV10. Any faces with which it leaves its phase are passed over, so its faces needn't be those that it has at other thicknesses.", "r²SCAN+rVV10": 649.0, "r²SCAN": 590.4, "PBEsol": 563.1, "LDA": 627.3, "one-shot HSE06": 571.1, "HSE06": 570.1}, {"member": "Hf0.5Zr0.5O2", "note": "A film that we count as having left this phase is 0.29 J/m² lower in r²SCAN+rVV10. Any faces with which it leaves its phase are passed over, so its faces needn't be those that it has at other thicknesses.", "r²SCAN+rVV10": 694.4, "r²SCAN": 633.1, "PBEsol": 599.3, "LDA": 663.0, "one-shot HSE06": 603.9, "HSE06": 602.6}], "agreement": {"margin": 3.0, "all methods": {"on_each_member's_sign": {"agree": 3, "disagree": 0}, "on_each_pair's_order": {"agree": 3, "disagree": 0}}, "r²SCAN against r²SCAN+rVV10": {"on_each_member's_sign": {"agree": 3, "disagree": 0}, "on_each_pair's_order": {"agree": 3, "disagree": 0}, "mean_difference": -59.8, "mean_absolute_difference_as_percent_of_the_mean_size": 8.6, "mean_absolute_difference_in_changes_between_members_as_percent_of_their_mean_size": 2.8}, "PBEsol against r²SCAN+rVV10": {"on_each_member's_sign": {"agree": 3, "disagree": 0}, "on_each_pair's_order": {"agree": 3, "disagree": 0}, "mean_difference": -95.8, "mean_absolute_difference_as_percent_of_the_mean_size": 13.8, "mean_absolute_difference_in_changes_between_members_as_percent_of_their_mean_size": 21.4}, "LDA against r²SCAN+rVV10": {"on_each_member's_sign": {"agree": 3, "disagree": 0}, "on_each_pair's_order": {"agree": 3, "disagree": 0}, "mean_difference": -35.7, "mean_absolute_difference_as_percent_of_the_mean_size": 5.1, "mean_absolute_difference_in_changes_between_members_as_percent_of_their_mean_size": 33.7}, "one-shot HSE06 against r²SCAN+rVV10": {"on_each_member's_sign": {"agree": 3, "disagree": 0}, "on_each_pair's_order": {"agree": 3, "disagree": 0}, "mean_difference": -88.5, "mean_absolute_difference_as_percent_of_the_mean_size": 12.7, "mean_absolute_difference_in_changes_between_members_as_percent_of_their_mean_size": 20.1}, "HSE06 against r²SCAN+rVV10": {"on_each_member's_sign": {"agree": 3, "disagree": 0}, "on_each_pair's_order": {"agree": 3, "disagree": 0}, "mean_difference": -89.9, "mean_absolute_difference_as_percent_of_the_mean_size": 12.9, "mean_absolute_difference_in_changes_between_members_as_percent_of_their_mean_size": 21.0}}}, {"quantity": "the film's gap, in eV", "methods_and_checks": ["Single points, in VASP unless another code is named, on r²SCAN+rVV10 structures that the learned potential PET-MAD searched, at 0 K with static nuclei. One-shot HSE06 is HSE06's energy and levels on r²SCAN+rVV10's orbitals, without self-consistency. The crystals' ionisation energies in HSE06, one-shot or self-consistent, against 9 from photoemission on oxides and GaN: 7% off on average (our mark is 10%), and 3 are too large in size; the changes between them are 71% off (mark 50%), and 24 of 27 go the right way. This missed our marks. A search with twice the effort, from another seed, found a lower form, by over 0.02 J/m², in 0 of 40 bare films that keep their phase. The largest gain was 0.00 J/m², or 0% of their mean surface energy. The records give the forms so found, but a film with no such start may have missed as much. One-shot gaps are wider than self-consistent ones by 10% in TiO2, 32% in CeO2, and within 5% of them in our other compounds that had both."], "members": [{"member": "HfO2", "note": "A film that we count as having left this phase is 0.35 J/m² lower in r²SCAN+rVV10. Any faces with which it leaves its phase are passed over, so its faces needn't be those that it has at other thicknesses.", "r²SCAN+rVV10": 3.93, "one-shot HSE06": 4.96, "HSE06": 4.8}, {"member": "ZrO2", "note": "A film that we count as having left this phase is 0.21 J/m² lower in r²SCAN+rVV10. Any faces with which it leaves its phase are passed over, so its faces needn't be those that it has at other thicknesses.", "r²SCAN+rVV10": 3.91, "one-shot HSE06": 5.12, "HSE06": 5.0}, {"member": "Hf0.5Zr0.5O2", "note": "A film that we count as having left this phase is 0.29 J/m² lower in r²SCAN+rVV10. Any faces with which it leaves its phase are passed over, so its faces needn't be those that it has at other thicknesses.", "r²SCAN+rVV10": 3.84, "one-shot HSE06": 5.06, "HSE06": 4.95}], "agreement": {"margin": 0.05, "all methods": {"on_each_member's_sign": {"agree": 3, "disagree": 0}, "on_each_pair's_order": {"agree": 0, "disagree": 1, "too_close_to_tell": 2}}, "one-shot HSE06 against r²SCAN+rVV10": {"on_each_member's_sign": {"agree": 3, "disagree": 0}, "on_each_pair's_order": {"agree": 1, "disagree": 1, "too_close_to_tell": 1}, "mean_difference": 1.15, "mean_absolute_difference_as_percent_of_the_mean_size": 29.6, "mean_absolute_difference_in_changes_between_members_as_percent_of_their_mean_size": 211.1}, "HSE06 against r²SCAN+rVV10": {"on_each_member's_sign": {"agree": 3, "disagree": 0}, "on_each_pair's_order": {"agree": 0, "disagree": 1, "too_close_to_tell": 2}, "mean_difference": 1.02, "mean_absolute_difference_as_percent_of_the_mean_size": 26.3, "mean_absolute_difference_in_changes_between_members_as_percent_of_their_mean_size": 266.7}}}, {"quantity": "the crystal's ionisation energy through the film's faces, as their mean, in eV", "methods_and_checks": ["Single points, in VASP unless another code is named, on r²SCAN+rVV10 structures that the learned potential PET-MAD searched, at 0 K with static nuclei. One-shot HSE06 is HSE06's energy and levels on r²SCAN+rVV10's orbitals, without self-consistency. The crystals' ionisation energies in HSE06, one-shot or self-consistent, against 9 from photoemission on oxides and GaN: 7% off on average (our mark is 10%), and 3 are too large in size; the changes between them are 71% off (mark 50%), and 24 of 27 go the right way. This missed our marks. A search with twice the effort, from another seed, found a lower form, by over 0.02 J/m², in 0 of 40 bare films that keep their phase. The largest gain was 0.00 J/m², or 0% of their mean surface energy. The records give the forms so found, but a film with no such start may have missed as much. One-shot gaps are wider than self-consistent ones by 10% in TiO2, 32% in CeO2, and within 5% of them in our other compounds that had both."], "members": [{"member": "HfO2", "note": "A film that we count as having left this phase is 0.35 J/m² lower in r²SCAN+rVV10. Any faces with which it leaves its phase are passed over, so its faces needn't be those that it has at other thicknesses.", "r²SCAN+rVV10": 6.71, "one-shot HSE06": 7.44, "HSE06": 7.41}, {"member": "ZrO2", "note": "A film that we count as having left this phase is 0.21 J/m² lower in r²SCAN+rVV10. Any faces with which it leaves its phase are passed over, so its faces needn't be those that it has at other thicknesses.", "r²SCAN+rVV10": 7.01, "one-shot HSE06": 7.74, "HSE06": 7.73}, {"member": "Hf0.5Zr0.5O2", "note": "A film that we count as having left this phase is 0.29 J/m² lower in r²SCAN+rVV10. Any faces with which it leaves its phase are passed over, so its faces needn't be those that it has at other thicknesses.", "r²SCAN+rVV10": 7.12, "one-shot HSE06": 7.85, "HSE06": 7.83}], "agreement": {"margin": 0.05, "all methods": {"on_each_member's_sign": {"agree": 3, "disagree": 0}, "on_each_pair's_order": {"agree": 3, "disagree": 0}}, "one-shot HSE06 against r²SCAN+rVV10": {"on_each_member's_sign": {"agree": 3, "disagree": 0}, "on_each_pair's_order": {"agree": 3, "disagree": 0}, "mean_difference": 0.73, "mean_absolute_difference_as_percent_of_the_mean_size": 10.5, "mean_absolute_difference_in_changes_between_members_as_percent_of_their_mean_size": 0.0}, "HSE06 against r²SCAN+rVV10": {"on_each_member's_sign": {"agree": 3, "disagree": 0}, "on_each_pair's_order": {"agree": 3, "disagree": 0}, "mean_difference": 0.71, "mean_absolute_difference_as_percent_of_the_mean_size": 10.2, "mean_absolute_difference_in_changes_between_members_as_percent_of_their_mean_size": 4.9}}}, {"quantity": "the mean surface stress, in N/m", "methods_and_checks": ["Single points, in VASP unless another code is named, on r²SCAN+rVV10 structures that the learned potential PET-MAD searched, at 0 K with static nuclei. One-shot HSE06 is HSE06's energy and levels on r²SCAN+rVV10's orbitals, without self-consistency. It hasn't been checked against measurements. A search with twice the effort, from another seed, found a lower form, by over 0.02 J/m², in 0 of 40 bare films that keep their phase. The largest gain was 0.00 J/m², or 0% of their mean surface energy. The records give the forms so found, but a film with no such start may have missed as much."], "members": [{"member": "HfO2", "note": "A film that we count as having left this phase is 0.35 J/m² lower in r²SCAN+rVV10. Any faces with which it leaves its phase are passed over, so its faces needn't be those that it has at other thicknesses.", "r²SCAN+rVV10": -3.23}, {"member": "ZrO2", "note": "A film that we count as having left this phase is 0.21 J/m² lower in r²SCAN+rVV10. Any faces with which it leaves its phase are passed over, so its faces needn't be those that it has at other thicknesses.", "r²SCAN+rVV10": -0.94}, {"member": "Hf0.5Zr0.5O2", "note": "A film that we count as having left this phase is 0.29 J/m² lower in r²SCAN+rVV10. Any faces with which it leaves its phase are passed over, so its faces needn't be those that it has at other thicknesses.", "r²SCAN+rVV10": -1.49}]}]}